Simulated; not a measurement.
{"formula": "AgSc(SO4)2", "space_group": "C2/m", "property": "elastic stiffness", "method": {"name": "r²SCAN, from the stresses under strains of about 1% with the atoms relaxed, at 0 K", "program": "dft", "known_error": "In our tests of r²SCAN on semiconductors and insulators without moments, the bulk modulus was typically 6% from the measured one (167 crystals), and the shear modulus 4%, mostly too high (57)."}, "notes": ["The constants are the independent ones, in Voigt's notation, with x along a and y in the plane of a and b.", "The first three moduli are a polycrystal's, as Hill's means of Reuss's and Voigt's bounds, and they give the sound speeds and the Debye temperature. The hydrostatic bulk modulus is a single crystal's, in the limit of zero pressure. The minimum conductivity is Cahill's estimate of what vibrations alone would carry in the same solid fully disordered, at high temperature, and isn't the crystal's.", "An elastically stable crystal can still have unstable vibrations.", "The remaining notes are on the crystal's structure and ground state.", "r²SCAN puts Cu's and Ag's filled d levels too high, so such a compound's gap is typically 0.8 to 1.5 eV too narrow, and can close."], "caution": "Some of these results are doubtful; see the notes after them.", "structure": {"cell": {"a": 8.398, "b": 5.345, "c": 7.347, "beta": 92.75}, "sites": [["Ag", "2a", 0, 0, 0], ["Sc", "2c", 0, 0, 0.5], ["S", "4i", 0.3458, 0, 0.2738], ["O", "4i", 0.2309, 0, 0.4206], ["O", "4i", 0.2692, 0, 0.0933], ["O", "8j", 0.0507, 0.2745, 0.7004]], "relaxed_in": "r²SCAN", "starting_structure": "a calculated one from the Alexandria database"}, "values": {"bulk_modulus_GPa": 37.5, "shear_modulus_GPa": 20.3, "young_modulus_GPa": 51.6, "poisson_ratio": 0.27, "elastically_stable": true, "elastic_constants_GPa": {"C11": 77.3, "C12": 44.3, "C13": 25.1, "C22": 141, "C23": 39.2, "C33": 47.6, "C44": 21.1, "C55": 19.3, "C66": 28.9, "C15": 21.4, "C25": 21.7, "C35": 18.4, "C46": 11.2}, "density_g_per_cm3": 3.48, "hydrostatic_bulk_modulus_GPa": 21.3, "bulk_modulus_bounds_GPa": [21.3, 53.7], "shear_modulus_bounds_GPa": [16.3, 24.3], "universal_anisotropy_index": 4.0, "bulk_over_shear_modulus": 1.84, "young_moduli_along_x_y_z_GPa": [50.0, 99.5, 27.1], "linear_compressibilities_along_x_y_z_per_TPa": [15.6, 1.08, 30.2], "longitudinal_sound_speed_km_per_s": 4.31, "transverse_sound_speed_km_per_s": 2.42, "mean_sound_speed_km_per_s": 2.69, "debye_temperature_K": 335, "minimum_lattice_thermal_conductivity_W_per_m_K": 0.89}, "ground_state": {"method": "r²SCAN", "program": "dft", "energy_above_hull_meV_per_atom": 15, "magnetic_order": "none"}, "notes_on_the_results": {"notes": ["The crystal is so anisotropic that its polycrystal's moduli are only a rough guide."]}, "run_times": {"this_property": ["r²SCAN relaxation in a fixed cell for the elastic constants, 9 runs (12 atoms, 120 k-points): from 8 s (1 step) to 23 s (6 steps) on 16 vCPUs, summing to 2.4 min."]}}